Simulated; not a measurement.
{"material": "amorphous SiO₂/largely crystalline HfO₂ with an oxide layer of 75% Lu and 25% Ba", "family": "dipole layers between amorphous silica and largely crystalline hafnia", "design": {"dopant": "Lu", "codopant": "Ba", "share": 25}, "added_cations_1e14_per_cm2": {"Ba": 1.81, "Lu": 5.44}, "method": "Learned potentials made this structure. NEP89 quenched the two films, and PET-MAD relaxed them, and then, with every mass set to 25 u, melted the middle of the stack at 5000 K, held it at 3200 K for 4.5 ps, cooled it to 1400 K in 9 ps and then to 100 K, and relaxed it. r²SCAN at 500 eV (PAW, Γ point, dipole correction) then relaxed it for up to 12 steps, towards 0.12 eV/Å. Atoms tagged 0 stayed where the potentials put them, and those tagged 2 moved as one body. The undoped stacks' and crystalline oxides' values were calculated beforehand in the DFT code, with the same PAW files. A threshold shift is the vacuum step of a blank, which is the same stack with a layer of HfO₂, less this stack's.", "check_against_measurements": "This method missed its check: for six elements, differences between mean shifts were 0.32 V off, where 0.25 was allowed and predicting no change gives 0.44. That supports a large change's direction, and not its size. The other quantities are unchecked. No measured shift was compared for Ba. No measured shift was compared for Lu.", "limits": "There is no silicon channel, gate metal or fixed charge, and the layer was put at the interface by hand. The potentials have no explicit long-range electrostatics. PET-MAD's energies favour large dipoles more than r²SCAN's do, so it probably exaggerates differences between layers. The slab's free faces can set its gap. The melt's height is fixed by an assumed volume for each oxide, which the added thickness mostly repeats.", "note": "This is one small glass. Its step scatters from glass to glass by 0.6 to 1.2 V, depending on the layer, so only the mean of many is a prediction. A state's shares are as the DFT code divides it among the atoms, and another division would give other shares.", "zero_of_the_shifts": "The blank only adds HfO₂ to HfO₂, which should shift nothing, yet its vacuum step lies 0.26 ± 0.05 V from that of the stack with no layer, for an unknown cause. So the zero of these shifts is unsure by about that much, and those from the blank were mostly more negative than the measured ones.", "threshold_shift_of_all_cells_V": {"mean": -0.548, "standard_error": 0.073, "cells": 128, "mean_from_the_stack_with_no_layer": -0.284}, "r2SCAN": {"vacuum_step_hafnia_less_silica_eV": 0.347, "slab_gap_eV": 3.812, "highest_filled_state_shares": {"O": 0.95, "Si": 0.0, "Hf": 0.05, "Ba": 0.0, "Lu": 0.01}, "lowest_empty_state_shares": {"O": 0.69, "Si": 0.25, "Hf": 0.02, "Ba": 0.03, "Lu": 0.01}, "threshold_shift_V": -2.022, "largest_force_left_eV_per_angstrom": 0.076, "dopants": {"Ba": {"effective_coordination_number": 5.74, "oxygen_bond_angstrom": 2.72, "share_of_its_oxygens_on_Si": 0.82, "share_of_its_oxygens_on_Hf": 0.36}, "Lu": {"effective_coordination_number": 5.77, "oxygen_bond_angstrom": 2.239, "share_of_its_oxygens_on_Si": 0.45, "share_of_its_oxygens_on_Hf": 0.69}}, "Si_O_Si_bridges": 40, "oxygens_on_one_Si": 16, "O_O_bonds": 0}, "structure_from_the_learned_potentials": {"cell_angstrom": [10.5, 10.5, 29.0], "elements": "O O O Si O O O Si Si Si O O O O Si O O O O O O O O O O Si Si O O O Si Si O Si O O Si O O O Si Si Si O Si O O Si O O O O O O O O Si O Si O O Si Si O Si O Si Si O Si O O O Hf O O Hf O O Hf O O O Hf O O Hf Hf Hf O O Hf Hf O O O Hf Hf O O O O O O O Hf O Hf Hf Hf O O O O O O O Hf O O Hf O O Hf O Hf O O O Hf Hf O Hf O O O O O O O O Hf Hf O O Ba O Ba O O O Lu Lu Lu Lu Lu O O O O O Lu O", "tags": "1001110110101101100000101001101011100010000010100111001000101100001101112212211111121222211122112122221221111212122211112211211111112121122221211111111111111111111", "positions_angstrom": [[9.475, 2.266, 13.654], [8.244, 7.063, 5.184], [1.873, 1.411, 7.003], [2.282, 4.496, 10.712], [1.992, 4.672, 12.259], [2.189, 6.056, 10.16], [1.326, 9.439, 7.272], [6.622, 6.395, 10.669], [10.326, 2.978, 9.578], [7.905, 9.722, 8.479], [7.558, 2.712, 11.964], [9.821, 8.393, 6.462], [7.465, 7.582, 11.507], [8.118, 1.668, 19.122], [4.308, 3.884, 6.392], [0.529, 9.728, 11.452], [5.948, 3.067, 9.997], [9.495, 9.501, 8.809], [7.973, 9.884, 5.269], [5.726, 4.216, 5.669], [7.394, 2.097, 5.536], [3.8, 10.243, 7.497], [9.18, 4.687, 12.486], [7.485, 3.846, 7.586], [7.339, 5.876, 9.327], [7.238, 3.66, 5.973], [0.405, 1.994, 6.752], [2.768, 0.996, 11.459], [6.385, 5.116, 11.684], [1.698, 5.361, 7.739], [2.798, 0.193, 18.662], [2.68, 9.256, 8.12], [3.782, 4.04, 10.49], [2.075, 10.068, 11.234], [9.897, 2.354, 11.024], [7.784, 0.582, 7.598], [1.443, 4.853, 6.208], [3.001, 4.612, 5.698], [5.102, 2.851, 12.647], [8.394, 4.509, 5.194], [8.338, 4.94, 8.443], [3.43, 1.327, 7.393], [1.965, 6.646, 8.678], [0.536, 7.417, 8.735], [6.283, 8.792, 11.014], [4.382, 4.26, 7.996], [9.36, 4.275, 9.468], [0.031, 8.687, 7.865], [7.431, 8.528, 7.441], [2.482, 9.53, 9.711], [5.758, 9.818, 12.09], [8.613, 3.42, 17.185], [0.649, 3.451, 6.116], [0.347, 5.81, 5.405], [7.044, 9.654, 9.833], [4.195, 2.248, 6.305], [9.213, 5.822, 5.72], [9.158, 5.789, 7.347], [6.168, 3.426, 11.585], [9.852, 1.128, 5.872], [2.852, 9.144, 12.475], [2.306, 4.767, 13.915], [8.248, 0.815, 6.045], [3.086, 7.684, 8.06], [8.273, 8.459, 6.025], [10.147, 2.132, 8.148], [2.302, 9.266, 14.08], [4.508, 3.274, 9.282], [3.798, 1.894, 8.865], [9.105, 3.077, 12.296], [2.206, 0.39, 14.231], [5.412, 7.492, 10.391], [9.194, 0.938, 21.54], [5.271, 9.774, 22.241], [6.064, 8.802, 15.41], [3.997, 2.632, 23.439], [5.47, 6.095, 21.928], [0.037, 3.155, 19.28], [9.547, 7.764, 21.053], [4.859, 4.32, 18.96], [6.884, 4.803, 18.697], [8.229, 0.203, 15.415], [6.595, 10.337, 17.522], [2.89, 7.657, 23.185], [10.364, 9.666, 19.485], [1.102, 4.308, 21.746], [5.364, 2.562, 21.898], [7.824, 0.895, 23.076], [0.433, 6.304, 21.728], [7.042, 3.249, 15.16], [4.992, 6.17, 19.866], [1.099, 4.749, 18.315], [2.65, 4.31, 23.048], [3.451, 9.612, 23.634], [8.973, 3.735, 21.28], [7.185, 6.856, 20.87], [0.032, 2.506, 22.005], [6.294, 0.677, 19.319], [6.069, 8.043, 22.73], [6.919, 5.882, 23.426], [3.856, 4.215, 21.403], [6.384, 4.28, 21.521], [4.51, 7.715, 17.884], [8.784, 9.416, 23.039], [1.196, 8.252, 22.276], [7.716, 9.009, 16.558], [8.113, 8.444, 18.681], [6.41, 7.551, 19.094], [8.555, 3.749, 19.277], [8.045, 7.516, 22.6], [4.388, 0.526, 18.497], [9.193, 2.565, 23.558], [1.034, 5.607, 14.324], [1.519, 2.64, 23.61], [1.62, 6.066, 23.489], [1.174, 0.649, 22.07], [5.868, 9.287, 20.14], [10.021, 7.663, 18.742], [8.857, 5.475, 15.451], [4.483, 1.44, 15.126], [10.281, 9.745, 21.477], [3.924, 7.685, 21.527], [0.852, 6.531, 17.379], [1.915, 1.832, 15.789], [6.208, 10.452, 23.816], [7.216, 4.878, 16.607], [9.568, 5.595, 18.986], [2.999, 5.198, 18.776], [6.882, 6.931, 17.055], [3.223, 7.296, 19.444], [8.011, 5.859, 13.741], [1.763, 3.462, 16.977], [7.956, 4.208, 22.924], [8.929, 7.54, 13.83], [6.487, 0.833, 21.512], [1.277, 6.748, 19.91], [3.698, 5.468, 14.374], [6.718, 2.647, 23.406], [9.349, 5.941, 22.936], [3.874, 0.835, 21.562], [4.075, 5.923, 23.447], [8.674, 2.111, 15.54], [2.749, 1.031, 23.209], [5.435, 2.544, 19.725], [0.01, 1.496, 16.338], [9.027, 10.076, 12.941], [2.494, 0.292, 17.004], [0.445, 7.104, 11.986], [5.124, 4.364, 16.92], [3.458, 8.708, 15.08], [9.68, 8.456, 16.822], [4.654, 10.236, 16.374], [4.852, 7.067, 15.737], [10.324, 1.143, 18.516], [4.897, 3.584, 14.812], [4.213, 0.791, 12.934], [2.631, 9.169, 19.2], [2.545, 3.211, 14.358], [0.892, 8.53, 14.187], [6.287, 5.699, 14.735], [1.777, 1.211, 19.318], [0.016, 7.024, 15.478], [1.328, 3.534, 9.828]]}, "structure_after_r2SCAN": {"cell_angstrom": [10.5, 10.5, 29.0], "elements": "O O O Si O O O Si Si Si O O O O Si O O O O O O O O O O Si Si O O O Si Si O Si O O Si O O O Si Si Si O Si O O Si O O O O O O O O Si O Si O O Si Si O Si O Si Si O Si O O O Hf O O Hf O O Hf O O O Hf O O Hf Hf Hf O O Hf Hf O O O Hf Hf O O O O O O O Hf O Hf Hf Hf O O O O O O O Hf O O Hf O O Hf O Hf O O O Hf Hf O Hf O O O O O O O O Hf Hf O O Ba O Ba O O O Lu Lu Lu Lu Lu O O O O O Lu O", "tags": "1001110110101101100000101001101011100010000010100111001000101100001101112212211111121222211122112122221221111212122211112211211111112121122221211111111111111111111", "positions_angstrom": [[9.483, 2.386, 13.618], [8.244, 7.063, 5.184], [1.873, 1.411, 7.003], [2.296, 4.464, 10.67], [1.951, 4.606, 12.194], [2.214, 6.033, 10.138], [1.326, 9.439, 7.272], [6.538, 6.374, 10.609], [10.345, 2.99, 9.564], [7.905, 9.722, 8.479], [7.572, 2.759, 11.926], [9.821, 8.393, 6.462], [7.362, 7.518, 11.526], [8.248, 1.583, 18.781], [4.308, 3.884, 6.392], [0.496, 9.665, 11.411], [5.964, 3.018, 9.957], [9.495, 9.501, 8.809], [7.973, 9.884, 5.269], [5.726, 4.216, 5.669], [7.394, 2.097, 5.536], [3.8, 10.243, 7.497], [9.104, 4.807, 12.357], [7.485, 3.846, 7.586], [7.339, 5.889, 9.301], [7.238, 3.66, 5.973], [0.405, 1.994, 6.752], [2.674, 0.984, 11.431], [6.28, 5.093, 11.589], [1.698, 5.361, 7.739], [2.938, 0.111, 18.569], [2.68, 9.256, 8.12], [3.809, 4.036, 10.475], [2.035, 10.034, 11.207], [9.913, 2.418, 11.02], [7.784, 0.582, 7.598], [1.443, 4.853, 6.208], [3.001, 4.612, 5.698], [5.111, 2.794, 12.603], [8.394, 4.509, 5.194], [8.338, 4.94, 8.443], [3.43, 1.327, 7.393], [1.965, 6.646, 8.678], [0.536, 7.417, 8.735], [6.23, 8.775, 10.989], [4.382, 4.26, 7.996], [9.398, 4.302, 9.438], [0.031, 8.687, 7.865], [7.431, 8.528, 7.441], [2.457, 9.542, 9.682], [5.688, 9.813, 12.035], [8.903, 3.54, 16.993], [0.649, 3.451, 6.116], [0.347, 5.81, 5.405], [7.063, 9.623, 9.84], [4.195, 2.248, 6.305], [9.213, 5.822, 5.72], [9.158, 5.789, 7.347], [6.154, 3.401, 11.548], [9.852, 1.128, 5.872], [2.872, 9.069, 12.337], [2.277, 4.58, 13.854], [8.248, 0.815, 6.045], [3.086, 7.684, 8.06], [8.273, 8.459, 6.025], [10.147, 2.132, 8.148], [2.374, 9.093, 13.961], [4.523, 3.261, 9.273], [3.798, 1.894, 8.865], [9.103, 3.182, 12.266], [2.186, 0.202, 14.141], [5.378, 7.503, 10.291], [9.349, 0.859, 21.338], [5.426, 9.695, 22.039], [6.166, 8.63, 15.206], [4.152, 2.553, 23.237], [5.625, 6.016, 21.726], [0.173, 3.028, 19.129], [9.691, 7.692, 20.86], [4.962, 4.253, 18.837], [6.998, 4.622, 18.504], [8.333, 0.17, 15.326], [6.669, 10.08, 17.39], [3.045, 7.578, 22.983], [10.526, 9.567, 19.29], [1.257, 4.229, 21.544], [5.519, 2.482, 21.696], [7.979, 0.816, 22.875], [0.588, 6.225, 21.526], [7.011, 3.041, 15.275], [5.15, 6.118, 19.638], [1.24, 4.618, 18.172], [2.805, 4.232, 22.846], [3.606, 9.533, 23.432], [9.11, 3.625, 21.089], [7.313, 6.803, 20.654], [0.187, 2.427, 21.803], [6.427, 0.612, 19.121], [6.225, 7.964, 22.528], [7.074, 5.803, 23.224], [4.012, 4.136, 21.201], [6.54, 4.201, 21.32], [4.575, 7.738, 17.68], [8.939, 9.337, 22.837], [1.351, 8.173, 22.074], [7.84, 8.883, 16.326], [8.27, 8.31, 18.492], [6.53, 7.555, 18.914], [8.712, 3.689, 19.1], [8.2, 7.437, 22.398], [4.517, 0.463, 18.326], [9.348, 2.486, 23.356], [0.948, 5.291, 14.31], [1.674, 2.562, 23.409], [1.776, 5.987, 23.288], [1.329, 0.57, 21.868], [6.007, 9.24, 19.968], [10.159, 7.578, 18.585], [8.799, 5.455, 15.191], [4.404, 1.33, 15.112], [10.437, 9.666, 21.275], [4.079, 7.606, 21.325], [0.916, 6.361, 17.208], [2.07, 1.666, 15.714], [6.363, 10.373, 23.614], [7.291, 4.796, 16.46], [9.739, 5.499, 18.953], [3.107, 5.124, 18.644], [6.956, 6.828, 16.89], [3.358, 7.24, 19.294], [7.907, 6.022, 13.57], [1.992, 3.312, 16.866], [8.111, 4.129, 22.722], [8.869, 7.685, 13.836], [6.642, 0.754, 21.31], [1.43, 6.714, 19.722], [3.642, 5.324, 14.313], [6.873, 2.568, 23.205], [9.504, 5.862, 22.734], [4.029, 0.756, 21.361], [4.23, 5.844, 23.246], [8.788, 2.091, 15.505], [2.905, 0.952, 23.007], [5.576, 2.456, 19.536], [0.133, 1.418, 16.206], [8.995, 10.158, 12.854], [2.567, 0.075, 16.922], [0.424, 7.026, 11.92], [5.141, 4.446, 16.788], [3.566, 8.57, 14.915], [9.822, 8.379, 16.661], [4.729, 10.01, 16.288], [4.895, 6.896, 15.628], [10.482, 1.029, 18.353], [4.899, 3.491, 14.81], [4.123, 0.779, 12.916], [2.797, 9.123, 19.187], [2.589, 3.007, 14.177], [1.038, 8.237, 14.05], [6.266, 5.518, 14.546], [1.936, 1.169, 19.183], [0.021, 6.856, 15.356], [1.363, 3.519, 9.747]]}, "run_times": ["melt and quench of 2 cells with the learned potential PET-MAD, 64 runs (163 atoms): 1,997 to 6,034 s each on 4 vCPUs (AMD EPYC, Intel Xeon).", "r²SCAN relaxation, 128 runs (163 atoms): 150 to 2,032 s each on 16 vCPUs (AMD EPYC, Intel Xeon).", "HSE06 single point, 4 runs (163 atoms): 460 to 1,134 s each on 16 vCPUs (AMD EPYC, Intel Xeon)."]}